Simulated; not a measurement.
{"formula": "ZrO2", "space_group": "Pca2_1", "property": "point defect", "of": {"defect": "Li on Zr's site"}, "method": {"name": "DD-RSH-CAM supercell at one k-point, with the atoms relaxed from where r²SCAN left them after a search in PBEsol, and corrected for its size, with r²SCAN's changes of energy in a larger supercell of 192 atoms", "program": "VASP 6.6.1, with our DFT code for the band gap and the permittivities, and pydefect 0.10.1 for the correction", "known_error": "This sort of defect wasn't checked systematically, but donors' levels deeper than 0.1 eV were 0.4 eV from measured ones on average, and anion vacancies' 0.2 eV; those tests had no larger supercell and no relaxation in the hybrid. This method failed a later check on impurities of many sorts, though it would have passed without the cases in Ge. It missed 6 of 24 measured levels, and we allowed at most a fifth. With each missed one put at a band edge, it was off by 19% of the gap on average, and a guess of mid-gap by 28%. That leaves out 82 more, which it hadn't settled or hadn't been run for. Of the 17 in hosts other than Ge it missed 3, and was off by 14%, against that guess's 25%."}, "notes": ["Charges from +3 to −3 were calculated, in a supercell of 96 atoms whose images lie 10.6 Å apart. There, at one mean-value k-point, away from Γ, VASP relaxed 81 defect structures with PBEsol, and then, with r²SCAN, the best at each charge that the defect held. A relaxation stops, often at its first step in the second functional, once it is predicted to gain under 4 meV more in the first or 8 meV in the second, and that gain is counted. One that runs out of steps may have up to 50 meV left. The size correction (after Kumagai and Oba) uses a static permittivity of 22 to 28 by axis.", "The remaining notes are on the crystal's structure and ground state.", "The gap in r²SCAN is typically 20 to 30% too narrow, by our tests."], "caution": "Some of these results are doubtful; see the notes after them.", "values": {"stable_charges": null, "transition_levels": null}, "structure": {"cell": {"a": 5.287, "b": 5.073, "c": 5.098}, "sites": [["Zr", "4a", 0.0306, 0.2336, 0], ["O", "4a", 0.1342, 0.4323, 0.3582], ["O", "4a", 0.2294, 0.9637, 0.7512]], "relaxed_in": "r²SCAN", "starting_structure": "a calculated one from the Materials Project"}, "ground_state": {"method": "r²SCAN", "program": "our DFT code", "energy_above_hull_meV_per_atom": 17, "magnetic_order": "none"}, "notes_on_the_results": {"notes": ["VASP then relaxed the perfect cell and seven of the defect's structures in DD-RSH-CAM, on the same lattice. The perfect cell's atoms moved by up to 0.06 Å, which gained 0.17 eV, and the defect's structures were given the same moves beforehand. The valence-band top is the perfect cell's highest level, moved by r²SCAN's step from its k-point to the true top. The gap of 6.44 eV is DD-RSH-CAM's by our DFT code on r²SCAN's structure, plus the 0.04 eV by which relaxing widened it at the cell's k-point. DD-RSH-CAM's share of exact exchange falls from 100% at short range to 20% at long range, which is the inverse of the crystal's electronic permittivity, and is half way between at 0.3 Å. Where a band edge is made of d levels whose shell isn't full, DD-RSH-CAM's gap can be far too wide: by 1 to 3 eV in the monoxides from MnO to NiO (Liu et al., 2020, J. Phys.: Condens. Matter 32, 015502). In our tests it is 0.7 eV too wide in TiO₂, whose shell is empty, and in LiCoO₂, whose cobalt has no moment, it is 6.5 eV where HSE06 gives 4.2.", "With r²SCAN, VASP also relaxed the states that are stable or nearly so in a larger supercell, of 192 atoms whose images lie 14.4 Å apart, and corrected them likewise. That changed their energies by +0.05 eV at +2, −0.02 eV at +1, −0.02 eV at 0, 0.00 eV at −1, +0.04 eV at −2 and +0.05 eV at −3. DD-RSH-CAM wasn't run in that cell, and its energies at those charges are given the same changes.", "Its levels in DD-RSH-CAM aren't settled, since not every run finished soundly.", "Counting from the valence-band top, the study from r²SCAN's energies, in HSE06's gap of 5.5 eV, has (+2/+1) at 0.66 eV; (+1/0) at 0.95 eV; (0/−1) at 1.12 eV; (−1/−3) at 1.61 eV. That puts (+2/+1) 4.84 eV, (+1/0) 4.54 eV, (0/−1) 4.37 eV and (−1/−3) 3.89 eV below HSE06's conduction-band bottom. Not all of that study's levels are settled.", "These further numbers aren't settled. By DD-RSH-CAM's own states, at +2, +1, 0, −1, −2 and −3, (+2/+1) lies 1.22 eV above the valence-band top, (+1/0) lies 1.59 eV above the valence-band top, (0/−1) lies 1.88 eV above the valence-band top and (−1/−3) lies 2.38 eV above the valence-band top.", "The functionals r²SCAN and HSE06 agree that this defect can turn positive (a donor level) or negative (an acceptor level), and that it is stable at a charge of +1, 0, −1 and −3. A level counts here however deep it is, and needn't dope the crystal. Further charges may be stable in each. The defect has no settled list of charges in DD-RSH-CAM. Of the levels that can be compared, (+1/0) differs most: r²SCAN and HSE06 put it 17% and 20% of the way up their gaps, and differ by 3% of the gap. Levels that aren't settled in DD-RSH-CAM are left out of this comparison, and the functionals may differ more on those. These results aren't independent: each hybrid starts from r²SCAN's structures and spins and tries no other charge, and r²SCAN takes HSE06's band edges.", "Across a series of dopants on Zr's site in this crystal, r²SCAN, HSE06 and DD-RSH-CAM agree on the trend of the levels that all three give as values. Among 12 dopants, 24 pairs of those levels have the same charges and lie at least 5% of the gap apart in some functional, and all three put 24 of these pairs in the same order. That leaves out any level that one of them doesn't settle, on which they may agree less. On whether a dopant can turn positive, negative, both or neither anywhere in the gap, they agree for 9 of the 10 whose stable charges all three give.", "The remaining notes are on the crystal's structure and ground state.", "The crystal lies 17 meV per atom above another structure of this formula, a measured one (COD 2300296) in space group P2_1/c."]}, "run_times": {"this_property": ["Our DFT code, r²SCAN DFPT permittivity and Born charges with their ground state (12 atoms, 72 k-points, further k-points of its own for the field's response): 13 s on 16 vCPUs (Intel Xeon).", "Our DFT code, RPA@r²SCAN dielectric matrix at one q-point with its ground state (12 atoms, 4 k-points, 1,227 empty bands, 150 eV screening cutoff): 19 s on 16 vCPUs (AMD EPYC).", "Our DFT code, DD-RSH-CAM single point (12 atoms, 36 k-points): 30 s on 16 vCPUs (Intel Xeon).", "Our DFT code, DD-RSH-CAM's screened stand-in single point with band energies (12 atoms, 36 k-points, bands at 8 k-points): 47 s on 16 vCPUs (Intel Xeon).", "Our DFT code, r²SCAN single point (12 atoms, 72 k-points): 4 s on 4 vCPUs (AMD EPYC).", "Our DFT code, HSE06 single point with band energies (12 atoms, 36 k-points, bands at 8 k-points): 55 s on 16 vCPUs (Intel Xeon).", "Our DFT code, r²SCAN single point with band energies (12 atoms, 128 k-points, bands at 4 k-points): 6 s on 4 vCPUs (AMD EPYC).", "Our DFT code, r²SCAN DFPT Γ-point phonons, permittivity and Born charges with their ground state (12 atoms, 72 k-points, further k-points of its own for the field's response): 13 s on 16 vCPUs (AMD EPYC).", "pydefect, finite-size charge corrections, 93 runs: 1 to 4 s each on 4 vCPUs, summing to 3.7 min.", "Its runs, timed or not, include those on the perfect crystal, and the semilocal search for the defect's structures."]}}